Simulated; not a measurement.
{"film": "amorphous Ga–Zn oxide (Ga:Zn = 2:1)", "defect": "a proton", "series": "Protons in whole cells of amorphous In–Ga–Zn oxides, from film to film", "method": "Plane-wave PAW DFT in our DFT code, at the one k-point (¼, ¼, ¼) and at the film's own fixed lattice. r²SCAN found the structures, with the middle of a smooth cutoff at 330 eV in the searches and then at 540 eV. HSE06, DD-PBE0 and HISS are single points at those structures, at 510 eV. DD-PBE0 has 1/ε∞ = 0.313 of exact exchange, by the film's calculated ε∞, and HISS is a double range-separated hybrid. An even number of electrons was relaxed without spin, and then tested for a lower magnetic state in r²SCAN, but not in the hybrids. \"HSE06, relaxed\" has each structure converged again in HSE06. The search alone was at the k-point (½, ½, ½). A site is named by the metals about its O in the perfect film. The proton was relaxed from three starts on every O, and from more on the lower ones, with no anneal of the film. The hydride was relaxed in holes throughout the cell, and again about the lowest. A minimum or a hop wasn't kept if its atoms that move over 0.5 Å are 20 or more, and form a chain across the cell, and so join their own images. A glass can relax for good when it's disturbed. So at low or limiting minima the defect was undone and the film relaxed, and any gain of over 0.05 eV was added back there, and at each minimum that is nearer to that film than to the first. That test can miss a gain, so a low site may still owe some of its depth to one. It can also find a gain that a form hadn't taken, which puts that form too high. At −1, H was also searched throughout the cell as a hydroxyl beside two electrons that metals trap, mostly by drawing two metals together as the O between them made way. That search was at (¼, ¼, ¼), and passed over any form whose undoing left the glass itself lower. Each such form has its own correction for images. It had no hops, so how fast it arises is unknown. Hops between those minima were then tried in rounds, the likeliest to carry the flow first, by nudged elastic bands or from guessed saddles, and each saddle was converged and relaxed down both sides. It gets the lesser of their gains, and lies no lower than either. A converged elastic band also joins its own ends, at its top, and a low one that failed to was run longer, with twice the images. A band can step over a narrow saddle or a gain, or pass through a minimum or a hop that spans the cell, and so may join its ends too low. The search paired only minima whose O lie within 3.5 Å in the perfect film, and tried at most two hops between two O. But the film can shift two O together, so a last stage also allowed pairs whose O lie further apart, and any hop that was guessed to be low. It tried those that were likely to lower the way across, in up to six rounds. The long-range barrier is the top of the lowest way that was found from a site to its own periodic image, over the cell's lowest site, without the zero-point energy. The diffusivity D is that of one defect in equilibrium on the whole periodic network, as the mean of three axes. The search aims at the lowest way in any direction, so D is often that of one channel, which repeats from cell to cell. Rates are from harmonic transition-state theory with quantum modes and no thermal expansion, times Skodje and Truhlar's tunnelling factor for a parabolic barrier. A prefactor is one saddle's rate divided by exp(−barrier/kT), so it includes the zero-point energy, which the barrier leaves out. Every method's rate has r²SCAN's prefactor, in which any other mode within 15 cm⁻¹ of zero counts as 15. The modes are the whole cell's, at the search's settings. A site's share of the time includes its vibrations' free energy, and a rate from the lowest site counts only for that site's share. Only the sites and saddles that matter most were converged at 540 eV, and have their own hybrids and modes. The rest keep the search's energies, moved as those moved on average, though a hybrid can reorder them by a few tenths of an eV. A linear fit of ours, of the hybrids' energies to interatomic distances, then picked any further minima of charge +1 that a hybrid might put under the lowest, and up to three of those were converged too. One was passed over if it lay in another relaxed film, or if its own or a neighbour's undoing showed a gain in r²SCAN, or by that fit one of over half its depth in a hybrid. No value is the fit's. It also picked saddles to converge, where their assumed heights made a hybrid's way across seem too low or too high. A step's free energy is never taken as lower than that of either end. Where unconverged minima more than halved D in that way, the weightiest were converged too. A missed hop would make D too low, and a missed deeper site too high. A real film also has rarer and deeper sites than one cell, and other defects that trap, so fewer defects should move more slowly there. A formation energy has the Fermi level at the same method's conduction edge, with the atoms at rest, counts O from ½O₂ and H from ½H₂, and has Kumagai and Oba's correction for a charge's images, as the mean over the cell's converged structures at that charge. The level is the Fermi level at which the lowest forms that were found at the two charges tie, wherever they lie in the cell. It's counted from that edge, so one in the gap is negative. D at the edge is for the Fermi level at the conduction edge, if the proton freely becomes the cell's lowest hydride or, where that was searched, its lowest hydroxyl beside two trapped electrons, which are assumed not to move. It counts H's own three modes in each. A hydride can in fact hop, which may raise it by several decades where the (+1/−1) level is in the gap, while a lower form at −1 would lower it. In, Ga and Zn count as bonded to O within 2.65, 2.35 and 2.5 Å, and to H within 2.45, 2.2 and 2.25. A bond to O is broken or made if it passes that by 0.15 Å on both sides.", "film's_making": "The film is modelled by 8 cubic, periodic and stoichiometric cells of 168 atoms, with no surface and no hydrogen of their own. A learned potential cooled each from a melt, at 10 K/ps from 1,900 to 700 K, at no pressure. r²SCAN relaxed the cells to zero pressure, though a cube keeps a shear stress of about 1 GPa, and aged them: it put a vacancy (neutral, and +2) or a proton at each O, or a hydride beside each metal atom, relaxed, undid that and relaxed again, and kept any form that was over 0.04 eV lower with no O–O or metal–metal bond. A wider search can still find lower ones. A sputtered or ALD film isn't made so, and its structure may differ.", "known_errors": "In six cells of different compositions, r²SCAN's search went on with more starts at every O and about 70% more hops, but within its limits on which minima it pairs. That moved the barrier by at most 0.04 eV (3%), and D at 300 °C by at most 0.4 of a decade. An anneal by a learned potential, of 32 ps at up to 900 K, then led to a deeper site in two, by 0.12 and 0.18 eV (9 and 15% of the barrier, and about a decade in D), or in all six, by up to 0.5, if changes that span the cell count. In 14 cells the lowest site and the two weightiest saddles were converged again in a cell eight times as large, in r²SCAN at the lower cutoff and with no new search. The heights of 27 saddles moved by 0.12 eV (root mean square; 9% of the mean barrier), and by up to 0.3, while 1 didn't converge. None of those cells was of lowered density. Some of a site's depth in a hybrid may be a gain of the film's that r²SCAN lacks. The remaining tests were of single hops in such films. At the full cutoff and with opposite finite differences, 12 hops' r²SCAN prefactors moved by 0.08 of a decade (root mean square; 20%), but the harmonic approximation itself wasn't tested. At the same structures, 31 r²SCAN barriers differed in VASP by 0.05 eV (root mean square; 6%). Against the RPA at the same structures, 36 barriers of defects with H were on average 12% lower in r²SCAN, and 7 to 8% in HSE06 and DD-PBE0, while HISS's scattered by 12%. For 24 of bare vacancies, the root mean square difference was 5% in HSE06 and DD-PBE0, 10% in r²SCAN and 14% in HISS.", "lab_check": "For H⁺ in crystalline In₂O₃, HSE06's diffusivity at 450 °C was 6 times the measured one, within our bar of 30 times, but its activation energy was 44% (0.21 eV) too high, which misses our bar of 25%. In amorphous InGaZnO₄, HSE06's diffusivity (a geometric mean of eight cells) was off from four measured ones by a factor of 12 (from the logarithms' root mean square), within the bar of 30, being about 12 times too low at 100 °C and 19 times too high at 400. Its activation energy was 54% (0.44 eV) over the slope through those four, which misses the bar of 25%, and the other methods' were 46 to 68% over. The search was widened after the first comparison, in which HSE06 had a factor of 14 and 61%. The four are from one study, by way of a later paper's figure, of films rich in H whose ratio we took to be 1:1:1, and don't lie on one line: deuterium's slope up to 200 °C is 0.89 eV, and H's from 300 °C is 1.29. In crystalline ZnO, where we set no bar as measured slopes disagree, HSE06's diffusivity at 300 °C was about 85 times two measured ones, which traps may lower. Models of films' anneals and transistors' drift that were built on like calculations have missed their tests against measurements.", "cell": {"name": "cell 8", "atoms": "Ga48 Zn24 O96", "side_Å": 12.94, "film's_density_g/cm³": 5.08, "defects_per_cm³": "5e+20"}, "search": "432 relaxations and 425 tried hops (20 of them in the last stage) gave 396 minima and 337 saddles that were kept. Of those, 4 sites and 15 tops were converged at 540 eV and kept, which in r²SCAN at 300 °C have 91% of the defect's time and 83% of the resistance. The main ones are given.", "lowest_sites": [{"site": "O 124 (Ga2Zn)", "hydrogen": [{"nearest_O_Å": 0.987, "next_O_Å": 1.74, "between_those_O_Å": 2.69, "nearest_O's_metals": "Ga at 1.84 Å (4 O), Zn at 1.89 Å (4 O)", "Bader_charge_e": 0.64}], "film's_change": {"furthest_move": "Ga by 1.01 Å", "move_over_0.5_Å": "1 Ga and 1 Zn", "bonds_broken": "1 Ga–O and 1 Zn–O", "bonds_made": "1 Ga–O and 1 Zn–O"}, "over_the_lowest_eV": {"r²SCAN": 0.0, "HSE06": 0.0, "DD-PBE0": 0.0, "HISS": 0.0, "HSE06, relaxed": 0.0}, "share_of_the_defect's_time_in_r²SCAN": {"100 °C": "51%", "400 °C": "38%"}}, {"site": "O 124 (Ga2Zn)", "hydrogen": [{"nearest_O_Å": 0.988, "next_O_Å": 1.72, "between_those_O_Å": 2.68, "nearest_O's_metals": "Ga at 1.84 Å (4 O), Zn at 1.89 Å (4 O)", "Bader_charge_e": 0.64}], "film's_change": {"furthest_move": "Ga by 1.04 Å", "move_over_0.5_Å": "1 Ga and 1 Zn", "bonds_broken": "1 Ga–O and 1 Zn–O", "bonds_made": "1 Ga–O and 1 Zn–O"}, "over_the_lowest_eV": {"r²SCAN": 0.02, "HSE06": 0.01, "DD-PBE0": 0.01, "HISS": 0.03, "HSE06, relaxed": 0.0}, "share_of_the_defect's_time_in_r²SCAN": {"100 °C": "48%", "400 °C": "41%"}, "notes": ["Converging it again in HSE06 moved an atom by 0.3 Å, to the same structure as another site, so the two count once in relaxed HSE06."]}], "lowest_way_across_in_r²SCAN": {"steps": 15, "sites": "O 148 (Ga2Zn), O 115 (Ga2Zn), O 93 (GaZn2), O 75 (GaZn3), O 124 (Ga2Zn), O 148 (Ga2Zn)"}, "long-range_barrier_eV": {"r²SCAN": 1.32, "HSE06": 1.38, "DD-PBE0": 1.42, "HISS": 1.48, "HSE06, relaxed": 1.38}, "its_range_across_methods": {"eV": 0.16, "percent_of_their_mean": 11}, "that_barrier_plus_the_lowest_site's_formation_energy_eV": {"r²SCAN": 0.84, "HSE06": 1.17, "DD-PBE0": 1.74, "HISS": 1.57, "HSE06, relaxed": 1.19}, "level_(+1/−1)_between_the_lowest_forms,_with_H⁻_alone_at_−1,_from_the_conduction_edge_eV": {"r²SCAN": 0.31, "HSE06": 0.09, "DD-PBE0": -0.43, "HISS": -0.24, "HSE06, relaxed": 0.07}, "that_level_with_the_lower_of_H⁻_and_a_hydroxyl_beside_two_trapped_electrons_eV": {"r²SCAN": 0.25, "HSE06": 0.03, "DD-PBE0": -0.46, "HISS": -0.27, "HSE06, relaxed": 0.01}, "methods_agree_on_that_one's_sign": false, "diffusivity": {"100 °C": {"log10_of_D_in_cm²/s": {"r²SCAN": -17.4, "HSE06": -17.7, "DD-PBE0": -18.3, "HISS": -19.9, "HSE06, relaxed": -17.4}, "range_in_decades": 2.6, "log10_of_D_at_the_edge": {"r²SCAN": -17.4, "HSE06": -17.8, "DD-PBE0": -31.4, "HSE06, relaxed": -17.8}, "proton's_over_deuteron's_in_r²SCAN": 1.3}, "200 °C": {"log10_of_D_in_cm²/s": {"r²SCAN": -14.0, "HSE06": -14.3, "DD-PBE0": -14.6, "HISS": -15.9, "HSE06, relaxed": -14.0}, "range_in_decades": 1.9, "log10_of_D_at_the_edge": {"r²SCAN": -14.0, "HSE06": -14.4, "DD-PBE0": -25.0, "HSE06, relaxed": -14.3}, "proton's_over_deuteron's_in_r²SCAN": 1.2}, "300 °C": {"log10_of_D_in_cm²/s": {"r²SCAN": -11.8, "HSE06": -12.0, "DD-PBE0": -12.3, "HISS": -13.3, "HSE06, relaxed": -11.8}, "range_in_decades": 1.5, "log10_of_D_at_the_edge": {"r²SCAN": -11.8}, "proton's_over_deuteron's_in_r²SCAN": 1.1}, "400 °C": {"log10_of_D_in_cm²/s": {"r²SCAN": -10.3, "HSE06": -10.5, "DD-PBE0": -10.7, "HISS": -11.4, "HSE06, relaxed": -10.2}, "range_in_decades": 1.2, "log10_of_D_at_the_edge": {"r²SCAN": -10.3, "HSE06": -10.6, "DD-PBE0": -17.9, "HISS": -15.9, "HSE06, relaxed": -10.5}, "proton's_over_deuteron's_in_r²SCAN": 1.1}}, "Arrhenius_fit_of_D": {"activation_energy_eV": {"r²SCAN": 1.18, "HSE06": 1.21, "DD-PBE0": 1.26, "HISS": 1.41, "HSE06, relaxed": 1.2}, "log10_of_D0_in_cm²/s": {"r²SCAN": -1.4, "HSE06": -1.4, "DD-PBE0": -1.2, "HISS": -0.9, "HSE06, relaxed": -1.2}}, "notes": ["The defect was undone at 59 minima of charge +1, and gains of up to 0.25 eV were added back at 8 of all 396.", "At 1 of these sites and saddles the modes failed, or didn't suit a minimum or a saddle, so the others' stand in."], "run_times": ["rough r²SCAN relaxations of a search, in our DFT code, 61 runs (168 atoms): 42 to 389 s each on 4 vCPUs (AMD EPYC, Intel Xeon).", "rough r²SCAN searches for saddles, from guesses or nudged elastic bands, with their descents, in our DFT code, 399 runs (169 atoms): 88 to 4,593 s each on 4 vCPUs (AMD EPYC, Intel Xeon).", "rough r²SCAN searches for saddles, from guesses or nudged elastic bands, with their descents, in our DFT code, 20 runs (169 atoms): 133 to 833 s each on 8 vCPUs (AMD EPYC, Intel Xeon).", "rough r²SCAN nudged elastic bands with twice the images, and their saddles and descents, in our DFT code (169 atoms): 687 s on 8 vCPUs (AMD EPYC).", "rough r²SCAN relaxations of a search, in our DFT code, 4 runs (168 atoms): 26 to 141 s each on 8 vCPUs (AMD EPYC, Intel Xeon).", "r²SCAN relaxation and single point, in our DFT code, 4 runs (169 atoms): 338 to 631 s each on 8 vCPUs (Intel Xeon).", "single points in HSE06, DD-PBE0, HISS, with the search for lower states, in our DFT code, 19 runs (169 atoms): 41 to 64 s each on one H100.", "HSE06 relaxation and single point, in our DFT code, 4 runs (169 atoms): 21 to 35 s each on one H100.", "the whole cell's rough r²SCAN force constants, by finite differences, in our DFT code, 19 runs (169 atoms): 120 to 169 s each on one H100.", "r²SCAN saddle search and single point, in our DFT code, 15 runs (169 atoms): 193 to 1,033 s each on 8 vCPUs (AMD EPYC, Intel Xeon).", "HSE06 saddle search and single point, in our DFT code, 15 runs (169 atoms): 26 to 62 s each on one H100.", "the molecule H₂ in each method, in our DFT code (2 atoms): 56 s on one H200."]}